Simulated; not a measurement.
{"formula": "N2O4", "space_group": "P-1", "property": "spin–orbit splittings at the band edges", "method": {"name": "r²SCAN with spin–orbit coupling", "program": "dft", "known_error": "In our tests on 11 semiconductors with no atom heavier than tellurium, r²SCAN's split-off energies were typically 5% under the measured ones (in Carrier and Wei, arXiv:cond-mat/0403409), while its gaps are usually too narrow, and its spin splittings have had only one test against measurement (Sakano et al., arXiv:1205.3005)."}, "notes": ["The bands, and so the gap, were made self-consistent with spin–orbit coupling, with no atom moved.", "The crystal has an inversion, which with time reversal keeps every level twofold, so no band's spins are split.", "Coordinates of k are in the reciprocal axes of the conventional cell.", "The remaining notes are on the crystal's structure and ground state.", "In a crystal of molecules, the gap in r²SCAN+rVV10 was typically 35 to 45% narrower than by G₀W₀ in our tests."], "caution": "The crystal's structure or ground state is in some doubt; see the notes after the results.", "values": {"r²SCAN_gap_without_the_coupling_eV": 2.77, "r²SCAN_gap_with_the_coupling_eV": 2.77, "valence_top_at": "zone-boundary point k = (0, 0, 0.5)", "conduction_bottom_at": "near k = (0.12, 0.14, 0.45)", "valence_spin_splitting_meV": 0, "valence_spin_splitting_coefficient_α_eV_Å": 0, "conduction_spin_splitting_meV": 0, "conduction_spin_splitting_coefficient_α_eV_Å": 0}, "structure": {"cell": {"a": 3.908, "b": 3.916, "c": 5.077, "alpha": 98.52, "beta": 78.51, "gamma": 82.38}, "sites": [["N", "2i", 0.1129, 0.0257, 0.3324], ["O", "2i", 0.0422, 0.7478, 0.7517], ["O", "2i", 0.3805, 0.8238, 0.2458]], "relaxed_in": "r²SCAN+rVV10", "starting_structure": "a calculated one from the Alexandria database"}, "ground_state": {"method": "r²SCAN+rVV10", "program": "dft", "energy_above_hull_meV_per_atom": 13, "magnetic_order": "none"}, "notes_on_the_results": {"notes": ["Without the coupling, neither edge is a threefold level that lies clear of the other bands, so no split-off energy is given.", "The remaining notes are on the crystal's structure and ground state.", "The crystal's relaxation moved far from the starting structure.", "The crystal lies 13 meV per atom above another structure of this formula, a measured one (COD 2104473) in space group Im-3."]}, "run_times": {"this_property": ["r²SCAN single point, 2 runs (6 atoms): 3 s (144 k-points) and 7 s (560 k-points) on 4 vCPUs (Intel Xeon).", "r²SCAN single point with band energies, 3 runs (6 atoms, 144 k-points): from 3 s (bands at 38 k-points) to 8 s (bands at 412 k-points) on 4 vCPUs (Intel Xeon), summing to 16 s.", "r²SCAN+SOC single point with band energies (6 atoms, 144 k-points, with a search for the band edges): 36 s on 16 vCPUs (AMD EPYC).", "Together these used 11 vCPU-minutes."]}}